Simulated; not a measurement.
{"formula": "CaZn2", "space_group": "Imma", "property": "the elastic constants, and the bulk, shear and Young's moduli", "method": {"name": "small strains, starting from the crystal as relaxed in optB86b-vdW", "program": "VASP 6.6.1", "run_in": "optB86b-vdW", "as_run": ["VASP strained the relaxed crystal, in optB86b-vdW."], "in_general": "The cell is strained slightly along each independent direction, its atoms are relaxed, and the elastic constants are read from the stresses, in the ground state's own method and magnetic order. The moduli are Hill's means for a dense polycrystal at 0 K. They say how a perfect crystal gives at first, and nothing of when it yields or breaks. Our DFT code, VASP or ABINIT gives the forces and stresses, and our own scripts fit the constants to them. Outside our DFT code they also relax the atoms, and they correct VASP's stress for its cutoff."}, "notes": ["VASP strained the relaxed crystal, in optB86b-vdW."], "values": {"bulk_modulus_in_GPa": 49, "shear_modulus_in_GPa": 25, "Young's_modulus_in_GPa": 64}, "structure": {"cell": {"a": 4.517, "b": 7.267, "c": 7.488}, "sites": [["Ca", "4e", 0, 0.25, 0.0512], ["Zn", "8h", 0, 0.0612, 0.6637]], "relaxed_in": "optB86b-vdW", "starting_structure": "a calculated one from the Materials Project"}, "notes_on_the_results": {"notes": ["Elastic constants in GPa (atoms relaxed under strains of about 2%, x along a and y in the plane of a and b): C₁₁ = 108, C₁₂ = 16.8, C₁₃ = 37.6, C₂₂ = 86.1, C₂₃ = 32.5, C₃₃ = 71.8, C₄₄ = 22.6, C₅₅ = 30.9, C₆₆ = 17.0.", "A polycrystal, by Hill's mean: bulk modulus 48.6 GPa, shear modulus 24.8 GPa, Young's modulus 63.7 GPa, Poisson's ratio 0.28."]}, "run_times": {"this_calculation": ["The learned potential PET-OMat, finite-difference Hessian to precondition DFT's relaxation, 6 runs (6 atoms): 11 to 12 s each on 4 vCPUs (Intel Xeon), summing to 67 s.", "VASP, optB86b-vdW relaxation in a fixed cell for the elastic constants, 6 runs (6 atoms, 15×15×15 k-mesh): from 23 min (2 steps) to 48 min (3 steps) on 16 vCPUs, summing to 3.6 h.", "Together these used 58 vCPU-hours."]}}